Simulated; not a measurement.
{"formula": "BaLa4Ag5", "space_group": "P4/mmm", "property": "electric field gradients and quadrupole couplings", "method": {"name": "r²SCAN", "program": "dft", "known_error": "In our tests on 74 crystals, 83 quadrupole couplings of various elements lay typically 10% from the measured ones, and within 25% four times in five, though small ones can be far off."}, "notes": ["The gradients are for atoms at rest. Vzz is the tensor's principal value of largest size. A coupling is the size of eQVzz/h, for the isotope's tabulated quadrupole moment Q (Stone, IAEA, INDC(NDS)-0833, 2021). A site's number counts its element's sites in the structure's order."], "caution": "Some of these results are doubtful; see the notes after them.", "structure": {"cell": {"a": 3.868, "c": 19.297}, "sites": [["Ba", "1a", 0, 0, 0], ["La", "2g", 0, 0, 0.2082], ["La", "2g", 0, 0, 0.4033], ["Ag", "1d", 0.5, 0.5, 0.5], ["Ag", "2h", 0.5, 0.5, 0.12], ["Ag", "2h", 0.5, 0.5, 0.304]], "relaxed_in": "r²SCAN", "starting_structure": "a calculated one from the Alexandria database"}, "values": {"sites": {"Ba": {"Vzz_1e21_V_per_m2": -7.58, "asymmetry": 0.0, "isotope": "137Ba", "quadrupole_coupling_size_MHz": 43.2, "highest_NQR_line_MHz": 21.6}, "La1": {"Vzz_1e21_V_per_m2": 2.08, "asymmetry": 0.0, "Vzz_axis": "along c", "isotope": "139La", "quadrupole_coupling_size_MHz": 10.3, "highest_NQR_line_MHz": 2.22}, "La2": {"Vzz_1e21_V_per_m2": 2.34, "asymmetry": 0.0, "Vzz_axis": "along c", "isotope": "139La", "quadrupole_coupling_size_MHz": 11.7, "highest_NQR_line_MHz": 2.5}, "Ag1": {"Vzz_1e21_V_per_m2": 0.46, "asymmetry": 0.0}, "Ag2": {"Vzz_1e21_V_per_m2": -1.14, "asymmetry": 0.0}, "Ag3": {"Vzz_1e21_V_per_m2": -1.47, "asymmetry": 0.0}}}, "ground_state": {"method": "r²SCAN", "program": "dft", "energy_above_hull_meV_per_atom": 20, "magnetic_order": "none"}, "notes_on_the_results": {"notes": ["At Ba, Ag1, Ag2 and Ag3, a coarser mesh of k-points may change the gradient by up to a quarter, or by 0.04 × 10²¹ V/m² where it is small."]}, "run_times": {"this_property": ["r²SCAN single point with electric field gradients, 2 runs (10 atoms): 14 s (676 k-points) and 25 s (1,350 k-points) on 16 vCPUs (AMD EPYC)."]}}